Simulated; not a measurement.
{"fragment": "Al(C2H5)3", "formula": "AlC6H15", "covered_by": "Cl*, 6 in the cell, or 6.4 a nm²", "face": "NiAl(110)", "about": "Part of a network of reactions for the thermal atomic layer deposition of NiAl on itself. The slab was cut from the crystal at rev-vdW-DF2's lattice (a = 2.881 Å), and is 6.2 Å thick, with its lowest 50% of atoms held and Al and Ni outermost. In rev-vdW-DF2 it had the lowest surface energy of 8 endings of 5 low-index faces that aren't polar, each in its smallest cell, at chemical potentials midway between those of the film's equilibria with its two neighbouring solids. In rev-vdW-DF2's tests of this slab with Cl, CO and an adatom, a finer k-mesh than the energies' moved an energy of adsorption by up to 0.02 eV (1.2%), a wider cell (where the site was the same) by 0.01 eV (1.1%), and more held layers by 0.04 eV (2.9%), where the percentages are of those energies' mean size.", "method": "Plane-wave PAW DFT in our DFT code. rev-vdW-DF2 made the structures and vibrations, from starts that learned potentials proposed, and r²SCAN+rVV10, optB88-vdW and RPBE are single points on those structures. optB88-vdW is close kin to rev-vdW-DF2, so their agreement shows little. RPBE has no dispersion, so it binds large fragments too weakly, to the slab and to each other. A star marks what is adsorbed. Energies are electronic, with no zero-point energy unless they say so. PET-MAD ran with D3 dispersion. The slab is Al32Ni32, with its lowest 32 atoms held, in a cell of 0.94 nm² by 27.5 Å, with a dipole correction. Its k-mesh is 2×2 shifted for structures and 3×3 for energies, which are extrapolated from a Gaussian smearing of 0.2 eV. Each energy had a search for lower electronic states. rev-vdW-DF2's also tested for a magnet, and the other methods have spin only where it found one. In a bond or a structure the slab's atoms are marked (s) and the layer's (l), and z is from the slab's highest atom under the layer alone. Atoms count as bonded within 1.22 times the sum of their covalent radii plus 0.1 Å, and hollows of different stacking aren't told apart. Wavenumbers are with the slab held still, so by the reduced mass the stretch of a bond to one of its atoms is too low, by up to about half where that atom is much the lighter. The layer is held still too, so the stretch of a heavy atom's bond to one of its light atoms can be several times too low. The layer's copies are spectators, and whatever the equation names is added to them. Every structure has that same count, which stay whole on the slab but are arranged anew, and its energy is taken against the layer alone, as its own search arranged it, which needn't be the lowest way. What is added can squeeze the spectators into the rest of a small cell, which can cost more than on a wide face at this coverage. Only a metal atom that is added, bare or in a complex, may bond to spectators, and not if one of its ligands is their like. Any other bond to one counts as another species, and so as another step. Whether such a layer would form, or last at a process's temperature, isn't tested here.", "the_layer_alone_in_rev-vdW-DF2": {"copies_by_their_bonds": {"Cl to 2 Al and 1 Ni": 4, "Cl to 1 Al and 1 Ni": 2}}, "known_errors": ["Against 9 binding energies of H, O and small molecules on Ru, Rh and Ir, derived from measurements, the mean absolute error was 0.33 eV (29% of the mean size) in rev-vdW-DF2, 0.49 (43%) in r²SCAN+rVV10, 0.33 (29%) in optB88-vdW and 0.29 (25%) in RPBE. In rev-vdW-DF2, all of them were too strong. RPBE's error is mostly that of NH₃ and two alkanes, which it binds too weakly or not at all. In rev-vdW-DF2, 7 differences between them of over 0.2 eV (0.61 on average) were 25% off, and 100% had the right sign. So rev-vdW-DF2 missed our pass mark (0.2 eV and 25%, with differences under 50% off and 85% right in sign). Trends between faces are barely tested. No measured case had a halogen, a precursor or a large ligand, or was on Mo or a compound.", "In all 26 whole reactions that were checked against tabulated enthalpies (of metal halides, carbonyls and RuO₄), all four methods put the way from the gaseous precursor to the film too far uphill, by a mean 1.6 to 1.9 eV a molecule (47% to 57% of the mean size). Their spread doesn't show this error, and how it's shared among the steps is unknown.", "That check is of clean faces. Among spectators only two values were checked, water's binding among O on Ru and CO's barrier to burning among O on Rh (with 0.44 of a layer, against the measured 0.5), and the mean absolute error was 0.18 eV (20% of the mean size) in rev-vdW-DF2, 0.33 (37%) in r²SCAN+rVV10, 0.18 (21%) in optB88-vdW and 0.27 (30%) in RPBE. These are too few for a pass.", "A lower arrangement may exist. A fragment that is no step's reactant has seldom had such a start.", "Of 161 random states and tops on covered faces, a search twice as long from another seed found one lower by over 0.1 eV for 29 (18%), by 1.12 eV at most, and only a higher one for 25. It found one for 1 of the 2 that had none.", "In 14 random cases with no spin in the narrower cells, VASP's r²SCAN+rVV10 gave the saddles' heights over their two ends within 0.008 eV of this program's on average (1.0% of their mean size), and 0.04 eV at worst."], "search": "The learned potential PET-MAD relaxed 56 starts, and then 48 changes to the lowest. The starts brought the free molecule down onto the layer or into a hole in it, or took its poses from the clean face, so a lower form may lie behind a barrier. Some were set aside, as it broke up (8 starts). Another learned potential relaxed the lowest again. DFT relaxed 7 of the proposed structures.", "reaction": "Al(C2H5)3(g) → Al(C2H5)3*", "its_energy_eV": {"covered": {"rev-vdW-DF2": -0.77, "r²SCAN+rVV10": -0.86, "optB88-vdW": -0.97, "RPBE": 0.59, "range": "1.56 eV, 196% of their mean size (0.20 eV without RPBE)", "signs": "differ, but only by RPBE's"}, "clean": {"rev-vdW-DF2": -1.2, "r²SCAN+rVV10": -1.37, "optB88-vdW": -1.25, "RPBE": 0.16}}, "rise_from_the_clean_face_eV": {"rev-vdW-DF2": 0.43, "r²SCAN+rVV10": 0.52, "optB88-vdW": 0.29, "RPBE": 0.43, "range": "0.23 eV, 55% of their mean size (0.23 eV without RPBE)", "signs": "agree"}, "entrance": "PET-MAD pressed the molecule through the layer onto the slab and lifted it off in several ways, and DFT relaxed only the highest point of the lowest one or two, with the height of its centre held and springs that keep its bonds from stretching far, which can raise it. A point whose layer then moved by over 0.8 Å is passed over, so the easiest way in may be lower. It lay 2.3 Å from the slab, and at -0.44 eV against the free molecule in rev-vdW-DF2. So no clear barrier over the gas was seen, but the potential may hide one further in. The layer moved by up to 0.7 Å in that relaxation, so a point further in may lie higher.", "in_rev-vdW-DF2": {"bonded": "no bond to the slab; Al to a spectator's Cl", "bonded_on_the_clean_face": "Al to 2 Al and 2 Ni; C to 1 Al", "bonds_to_the_slab_Å": "none, and the nearest contact is 2.21 Å", "own_bonds_Å": {"Al1–C2": 1.99, "C2–C5": 1.54, "Al1–C9": 1.99, "C9–C12": 1.54, "Al1–C16": 2.04, "C16–C19": 1.52}, "bader_charge_e": 0.09, "bader_charges_e": {"Al1": 2.26, "C2": -0.64, "C5": 0.04, "C9": -0.64, "C12": 0.03, "C16": -0.64, "C19": 0.02}, "work_function_eV": {"the_layer_alone": 5.08, "with_it": 5.19}, "wavenumbers_cm-1": "38 49 61 67 82 86 109 122 127 146 162 190 199 205 228 253 265 347 471 551 562 617 639 713 769 880 894 912 929 935 969 981 998 1028 1163 1171 1173 1212 1218 1353 1359 1360 1370 1396 1401 1424 1439 1444 1445 1453 1457 2813 2856 2896 2905 2910 2913 2916 2936 2946 2956 2962 2967 2972 2980 2996", "to_the_nearest_spectators_Å": ["Al1–Cl(l) 2.44", "H18–Cl(l) 2.71", "H17–Cl(l) 2.85"], "structure_Å": "Al1 0.00 0.00 4.08; C2 1.06 -1.36 5.06; H3 1.22 -0.94 6.07; H4 2.07 -1.46 4.62; C5 0.42 -2.76 5.19; H6 0.31 -3.24 4.21; H7 -0.59 -2.71 5.64; H8 1.02 -3.43 5.82; C9 -1.40 1.06 5.01; H10 -2.37 0.96 4.49; H11 -1.56 0.62 6.01; C12 -1.04 2.55 5.15; H13 -0.89 3.04 4.17; H14 -1.82 3.13 5.68; H15 -0.10 2.69 5.72; C16 1.08 1.02 2.69; H17 0.37 1.78 2.30; H18 1.22 0.16 1.99; C19 2.42 1.59 3.17; H20 3.07 1.96 2.36; H21 2.26 2.42 3.87; H22 2.99 0.81 3.69; Cl(l) -1.23 -1.31 2.43; Cl(l) 2.23 -2.35 1.86; Cl(l) 1.27 4.40 1.64"}, "notes": ["Al(C2H5)3* is bound differently on the clean face (Al to 2 Al and 2 Ni; C to 1 Al), so the two faces' values are of unlike states."], "doubts": ["Some of these results are doubtful; see the notes after them."], "notes_on_the_results": {"doubts": ["On PET-MAD 8 of 56 starts of Al(C2H5)3* broke up, so it may split where it reaches the slab, as most of those starts put it in a ready hole in the layer. Its state is only the lowest that stayed whole."]}, "run_times": ["a search for a fragment's layers with the learned potential PET-MAD (80 atoms): 1,263 s on 16 vCPUs (AMD EPYC).", "anneals by molecular dynamics, and relaxations with a learned potential, and not DFT (70 atoms): 106 s on one shared H100.", "relaxations with a learned potential, and not DFT, 2 runs (70 to 92 atoms): 1 to 2 s each on one shared H100.", "rev-vdW-DF2 relaxation of a slab in our DFT code, 12 runs (70 to 92 atoms): 39 to 884 s each on 16 vCPUs (AMD EPYC, Intel Xeon).", "rev-vdW-DF2 single point on a slab in our DFT code, with a search for lower electronic states, 7 runs (70 to 92 atoms): 18 to 557 s each on 16 vCPUs (AMD EPYC, Intel Xeon).", "a search for a fragment's poses with the learned potential PET-MAD (86 atoms): 946 s on 16 vCPUs (AMD EPYC).", "a search for a fragment's poses among spectators with the learned potential PET-MAD (92 atoms): 833 s on 16 vCPUs (Intel Xeon).", "r²SCAN+rVV10 single point on a slab in our DFT code, with a search for lower electronic states, 4 runs (70 to 92 atoms): 151 to 349 s each on 16 vCPUs (AMD EPYC, Intel Xeon).", "optB88-vdW single point on a slab in our DFT code, with a search for lower electronic states, 4 runs (70 to 92 atoms): 51 to 215 s each on 16 vCPUs (AMD EPYC, Intel Xeon).", "RPBE single point on a slab in our DFT code, with a search for lower electronic states, 4 runs (70 to 92 atoms): 19 to 111 s each on 16 vCPUs (AMD EPYC, Intel Xeon).", "rev-vdW-DF2 force constants of an adsorbate by finite differences in our DFT code, 4 runs (92 atoms): 510 to 762 s each on 16 vCPUs (AMD EPYC, Intel Xeon).", "rev-vdW-DF2 relaxation with a molecule's height held in our DFT code, with the learned potential PET-MAD choosing the steps, 2 runs (92 atoms): 101 to 808 s each on 16 vCPUs (Intel Xeon)."]}